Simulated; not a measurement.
{"formula": "YCo2Sb2", "space_group": "I4/mmm", "property": "optical response and colour of a metal", "method": {"name": "r²SCAN", "program": "dft", "known_error": "In our tests on 21 metals, its reflectance near 633 nm missed the measured one by 4 percentage points in the median, but by 19 to 28 in copper, TiN and AuAl₂, and in an earlier test by 38 in VN."}, "notes": ["The spectrum is that of independent particles, without local fields or spin–orbit coupling. The free electrons' damping isn't calculated, but taken as 0.1 eV. The transitions between bands are smeared by 0.1 eV, and their lifetimes, which would smooth peaks and dips, are left out.", "A reflectance is a flat surface's at normal incidence, and the colour is that of its mirror reflection in daylight. They and ε are means over polarisations. The film is free-standing and has that mean ε, and the sunlight is AM1.5G. The sphere is far smaller than the wavelength, and a value for a range is a mean over photon energy.", "These are the figures of the magnetic order that is given, and can change much with that order. The plasma energy and colour can be far off if the moments are false.", "The lowest plasmon is taken as the first energy at which ε₁ rises through zero with an ε₂ under 2, or under 5 if that zero is sharp. The strongest peak of energy loss can lie far higher. Over 8 eV ε₁ often grazes zero, so the plasmon can be many eV wide, and another zero could have counted. Its energy hasn't been tested against measurement.", "The remaining notes are on the crystal's structure and ground state.", "r²SCAN puts the magnetic metals Cr, Fe and Co too low in energy beside many of their compounds, so one that has been made can seem unstable, most of all where that element is among its competing phases.", "r²SCAN can give a metal moments that are too large, or that the real one lacks, and can choose the wrong order."], "caution": "The crystal's structure or ground state is in some doubt; see the notes after the results.", "values": {"unscreened_plasma_energy_of_free_electrons_eV": 4.01, "least_unscreened_plasma_energy_over_polarisations_eV": 3.63, "polarisation_of_plasmon_and_onset": "along c", "lowest_plasmon_eV": 16.04, "interband_onset_eV": null, "reflectance_percent": {"450 nm": 43, "550 nm": 46, "633 nm": 45, "650 nm": 45}, "permittivity_at_633_nm": {"ε1": 4.3, "ε2": 15}, "interband_ε2": {"0.5 eV": 21, "0.75 eV": 23, "1 eV": 21, "1.25 eV": 22, "1.5 eV": 18, "2 eV": 15, "3 eV": 11, "5 eV": 8.5}, "colour_CIELAB": {"L*": 73, "a*": -2, "b*": 3, "C*": 3}, "sunlight_absorbed_by_an_opaque_piece_percent": 50, "daylight_through_a_10_nm_film_percent": 30, "width_of_hyperbolic_range_eV": 0.0, "absorption_of_a_small_sphere_in_water_um2_per_um3": {"400 to 700 nm": 16, "700 to 1350 nm": 6.6}, "mean_interband_ε2_from_800_to_2500_nm": 21}, "structure": {"cell": {"a": 4.254, "c": 10.653}, "sites": [["Y", "2a", 0, 0, 0], ["Co", "4d", 0, 0.5, 0.25], ["Sb", "4e", 0, 0, 0.366]], "relaxed_in": "r²SCAN", "starting_structure": "a guess, made by putting other elements into a known structure and scaling its cell"}, "ground_state": {"method": "r²SCAN", "program": "dft", "energy_above_hull_meV_per_atom": 239, "magnetic_order": "ferromagnetic", "kind_of_order_is_decided_in_this_method": false}, "notes_on_the_results": {"notes": ["The free electrons' plasma energy is 4.01 eV (3.6 across c and 4.7 along c). The plasmon is given for light polarised along c, where the crystal conducts best. That polarisation's ε₁ first rises through zero at 1.87 eV, but with an ε₂ of 14 that is too damped to count as a plasmon. The lowest zero that is sharp, or has little loss, is the plasmon at 16.04 eV.", "Up to 8 eV, the mean ε₂ of the transitions between bands has local peaks of 23 at 0.7 eV and 11 at 5.6 eV. For light polarised along c, the ε₂ of the transitions between bands is already over 1 at 0.3 eV, the lowest energy that is looked at, so no onset is given. A clear window, in which it stays under 1 just above the plasmon, is looked for only where the plasmon lies under 5 eV.", "The absorption of a small sphere of it in water has no strong, clear peak between 0.5 and 5 eV, but rises to 48 μm² per μm³ by 5 eV. The sphere's plasmon needs ε₁ near −3.5 and a small ε₂.", "From 0.76 eV to 1.86 eV, ε₁ is negative for one polarisation and positive for another, and that is the widest of several such stretches. But to count as hyperbolic it has to be larger in size than ε₂ in both, and no such range is 0.05 eV wide. Within that stretch it comes nearest at 0.97 eV, where ε is 5.3 + 21i across c and −6.8 + 27i along c.", "The remaining notes are on the crystal's structure and ground state.", "The magnetic order is undecided, since the lowest states are too close to rank with confidence."]}, "run_times": {"this_property": ["r²SCAN single point with independent-particle optics (5 atoms, 864 k-points, 83 bands, k·p interpolation between the k-points, spin-polarised): 1.8 min on 4 vCPUs (AMD EPYC)."]}}